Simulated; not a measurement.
{"formula": "YP5", "space_group": "P2_1/m", "property": "point defect", "of": {"defect": "As on P's site", "site": ["P", "2e", 0.2809, 0.25, 0.8936]}, "method": {"name": "r²SCAN supercell at one k-point, searched from several starting structures in PBEsol, corrected for its size, and set against HSE06's band edges", "program": "VASP 6.6.1, with our DFT code for the band edges and the permittivity, and pydefect 0.10.1 for the correction", "known_error": "This sort of defect wasn't checked systematically, but donors' levels deeper than 0.1 eV were 0.4 eV from measured ones on average, and anion vacancies' 0.6 eV; formation energies were 0.5 eV off for Schottky and Frenkel pairs, nearly all in halides, and a like calculation of neutral oxygen vacancies was 0.8 eV off."}, "notes": ["An electron that might trap itself beside it wasn't sought. Only the nearest neighbours are listed, so longer bonds may be left out."], "caution": "Some of these results are doubtful; see the notes after them.", "structure": {"cell": {"a": 4.97, "b": 9.419, "c": 5.367, "beta": 102.24}, "sites": [["Y", "2e", 0.003, 0.25, 0.3475], ["P", "2e", 0.2809, 0.25, 0.8936], ["P", "4f", 0.2881, 0.5287, 0.4035], ["P", "4f", 0.3847, 0.5919, 0.0456]], "relaxed_in": "r²SCAN", "starting_structure": "a calculated one from the Materials Project"}, "values": {"host_band_gap_eV": 0.71, "stable_charges": [0], "transition_levels": [], "formation_energy_with_fermi_level_at_valence_band_top_eV": {"0": 0.1}, "formation_energy_with_fermi_level_in_mid_gap_eV": 0.1, "growth_for_these_energies": {"favours_the_defect": "most", "chemical_potentials_from_elements_at_0_K_eV": {"As": 0.0, "P": -0.05}, "in_equilibrium_with": ["elemental As", "solid YP from the Materials Project"]}}, "ground_state": {"method": "r²SCAN", "program": "our DFT code", "energy_above_hull_meV_per_atom": 0, "magnetic_order": "none"}, "notes_on_the_results": {"notes": ["Charges from +2 to −2 were calculated, in a supercell of 48 atoms whose images lie 10.2 Å apart. There, at one mean-value k-point, away from Γ, VASP relaxed 15 defect structures with PBEsol, and then, with r²SCAN, the best at each charge that the defect held. A relaxation stops, often at its first step in the second functional, once it is predicted to gain under 4 meV more in the first or 8 meV in the second, and that gain is counted. One that runs out of steps may have up to 50 meV left. The size correction (after Kumagai and Oba) uses a static permittivity of 12.4 to 14.7 by axis. Of three sites it is on the one that is lowest at a charge of 0, by 0.06 and 0.30 eV in PBEsol. Its other charges were started only there, and on another site its levels may differ.", "Aligned by the mean electrostatic potential, HSE06's valence-band top lies 0.30 eV below r²SCAN's, and its conduction-band bottom 0.07 eV above r²SCAN's, whose gap is 0.34 eV with the supercell's settings. Unless it is said below, a deep level stays put while those edges move, so its depth changes by that edge's shift.", "The defect is neutral at every Fermi level, with no level in the gap.", "At a charge of 0, it has 2 P at 2.32 Å, where P had 2 P at 2.20 Å.", "With the Fermi level at the valence-band top, the formation energy is 1.27 eV at a charge of +2. By these runs that charge is never stable, and in a larger cell the defect may not keep it.", "The remaining notes are on the crystal's structure and ground state.", "In r²SCAN, a gap as narrow as this crystal's is often half the real one, or less."]}, "run_times": {"this_property": ["Our DFT code, r²SCAN single point (12 atoms, 40 k-points): 6 s on 4 vCPUs (AMD EPYC).", "Our DFT code, HSE06 single point with band energies (12 atoms, 72 k-points, bands at 2 k-points): 1.7 min on 16 vCPUs (AMD EPYC).", "Our DFT code, r²SCAN single point with band energies (12 atoms, 90 k-points, bands at 4 k-points): 12 s on 4 vCPUs (AMD EPYC).", "Our DFT code, r²SCAN DFPT Γ-point phonons, permittivity and Born charges with their ground state (12 atoms, 108 k-points, further k-points of its own for the field's response): 1.8 min on 16 vCPUs (AMD EPYC).", "pydefect, finite-size charge corrections, 13 runs: 2 to 3 s each on 4 vCPUs (AMD EPYC), summing to 27 s.", "Its runs, timed or not, include those on the perfect crystal, and any on an element, but not those behind its hull of competing phases."]}}